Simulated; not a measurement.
{"formula": "Pd9AuZn2", "space_group": "P4/mmm", "property": "relaxed structure and formation energy", "method": {"name": "r²SCAN", "program": "dft", "known_error": "On alloys and other crystals with few anions or none in our tests, it missed measured formation enthalpies by 0.05 eV per atom and volumes by 1.5% on average. Its competing phases and elements may have used any of our builds. Put on one zero, their energies agreed within 0.13 meV per atom in nine of ten, but about one magnetic run in fifty ended in another state."}, "notes": ["A learned potential took the relaxation's first steps, and DFT finished it. No distortion of lower symmetry was looked for, except any that an order of spins or orbitals brings, so the crystal may be unstable against one.", "The values with spin–orbit coupling rest on a further run, with no atom moved. All the others leave it out.", "The hull is built from a list of measured and predicted phases of these elements, in the same method. Most of those were relaxed by a learned potential and then loosely by DFT, which in a few left the potential's cell as it was.", "In our tests the cohesive energies of 22 transition metals missed by 0.4 eV per atom on average, and a compound carries its elements' errors in proportion.", "The states at the Fermi level are averaged over about 0.1 eV.", "A label such as Pd1 counts that element's sites, in the structure's order.", "The formation energy is relative to fcc Pd (ferromagnetic in r²SCAN, unlike the real metal; the moments lower that metal by about 10 meV per Pd atom), fcc Au and hcp Zn.", "Our list of phases has no other structure of this formula, so none was compared."], "values": {"formation_energy_eV_per_atom": -0.243, "energy_above_hull_meV_per_atom": 18, "cohesive_energy_eV_per_atom": 3.85, "band_gap_eV": 0.0, "states_at_fermi_level_per_eV_per_atom": 0.93, "unenhanced_sommerfeld_coefficient_mJ_per_K2_per_mol_of_atoms": 2.18, "density_g_per_cm3": 11.99, "volume_Å3_per_atom": 14.84, "magnetic_order": "none", "formation_energy_with_spin_orbit_eV_per_atom": -0.245, "band_gap_with_spin_orbit_eV": 0.0, "states_at_fermi_level_with_spin_orbit_per_eV_per_atom": 0.94, "dimensions_of_bonding": 3, "is_polar": false, "nearest_neighbours_Å": {"Pd–Zn": 2.71, "Pd–Pd": 2.72, "Pd–Au": 2.78}, "neighbours": {"Pd1": "4 Au at 2.78 Å and 8 Pd at 2.81 Å [cuboctahedron]", "Pd2": "8 Pd (4 at 2.72 and 4 at 2.78 Å) and 4 Zn at 2.72 Å [cuboctahedron]", "Pd3": "8 Pd at 2.72 Å and 4 Zn at 2.78 Å [cuboctahedron]", "Pd4": "2 Zn at 2.71 Å, 8 Pd (2 at 2.72, 4 at 2.78 and 2 at 2.81 Å) and 2 Au at 2.81 Å [cuboctahedron]", "Au": "12 Pd (4 at 2.78 and 8 at 2.81 Å) [cuboctahedron]", "Zn": "12 Pd (4 at 2.71, 4 at 2.72 and 4 at 2.78 Å) [cuboctahedron]"}, "shortest_distances_of_other_pairs_Å": {"Zn–Zn": 3.78, "Au–Zn": 3.89, "Au–Au": 3.92}, "lowest_mixture_of_other_formulas": [{"formula": "Pd8Zn", "space_group": "I4/mmm", "share_of_atoms": 0.5, "formation_energy_eV_per_atom": -0.166, "structure_is_from": "OQMD"}, {"formula": "Pd2Zn", "space_group": "Pnma", "share_of_atoms": 0.333, "formation_energy_eV_per_atom": -0.48, "structure_is_from": "the Materials Project"}, {"formula": "PdAu", "space_group": "I4_1/amd", "share_of_atoms": 0.167, "formation_energy_eV_per_atom": -0.111, "structure_is_from": "our own calculations"}], "energy_above_that_mixture_meV_per_atom": 18}, "structure": {"cell": {"a": 3.925, "c": 11.561}, "sites": [["Pd", "1a", 0, 0, 0], ["Pd", "2e", 0, 0.5, 0.5], ["Pd", "2g", 0, 0, 0.3369], ["Pd", "4i", 0, 0.5, 0.1744], ["Au", "1c", 0.5, 0.5, 0], ["Zn", "2h", 0.5, 0.5, 0.3365]], "relaxed_in": "r²SCAN", "before_relaxation": {"source": "a calculated one from the Alexandria database", "space_group": "P4/mmm", "cell": {"a": 3.954, "c": 11.764}, "sites": [["Pd", "1a", 0, 0, 0], ["Pd", "2e", 0, 0.5, 0.5], ["Pd", "2g", 0, 0, 0.3365], ["Pd", "4i", 0, 0.5, 0.1739], ["Au", "1c", 0.5, 0.5, 0], ["Zn", "2h", 0.5, 0.5, 0.3377]]}}, "notes_on_the_results": {"notes": ["No lower state came from starting with parallel or opposed spins. The first, coarse run had moments, which died in the relaxation."]}, "run_times": {"relaxation_and_ground_state": ["The learned potential PET-MAD, first guess at the structure, which DFT may not use (12 atoms): 18 s on 4 vCPUs (AMD EPYC).", "r²SCAN single point, 11 runs (12 atoms): from 9 s (243 k-points, light settings) to 19 s (243 k-points, spin-polarised, light settings) on 4 vCPUs (AMD EPYC), summing to 2.9 min.", "r²SCAN single point, 2 runs (12 atoms, 243 k-points, spin-polarised, light settings): 10 to 18 s each on 16 vCPUs (AMD EPYC).", "r²SCAN relaxation, 3 runs (12 atoms, 5 steps): from 13 s (486 k-points) to 17 s (200 k-points, spin-polarised) on 16 vCPUs (AMD EPYC), summing to 45 s.", "r²SCAN single point with band energies (12 atoms, 256 k-points, bands at 126 k-points): 13 s on 16 vCPUs (AMD EPYC).", "r²SCAN single point with density of states (12 atoms, 128 k-points, 1,024-point k-mesh for the density of states): 15 s on 4 vCPUs (AMD EPYC).", "r²SCAN+SOC single point with density of states (12 atoms, 128 k-points, 1,024-point k-mesh for the density of states): 17 s on 16 vCPUs (AMD EPYC).", "Together these used 41 vCPU-minutes."]}}